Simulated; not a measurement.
{"formula": "MnAu2Br6", "space_group": "C2/c", "property": "orbital make-up of the electronic states", "method": {"name": "r²SCAN+U+rVV10 (U = 1.7 eV on Mn), with Löwdin's projections of the states", "program": "our DFT code", "known_error": "In our tests on eleven compounds of Cr to Ni, VASP's U, which acts on other orbitals than our DFT code's, gave the d states 1 to 9 points more of the valence edge, in one made the lowest empty state another band's, and moved the d states' centre up by up to 0.4 eV and the anion's p down by up to 0.6 in the five where those were compared, while another choice of orbitals often changes a share by 10 to 60% of itself."}, "notes": ["Our DFT code projects the states on free atoms' orbitals, made orthogonal by Löwdin's method, and our own script averages over energy, so counts and shares are approximate.", "A shell's centre is the mean energy of the middle 80% of its filled states, over all its element's atoms, and its marks are the means around their 10% and 90% points. Its count includes its share of the bonds, so a formally empty shell has one too.", "Energies are from the Fermi level, and states are counted down to −12 eV, or −17 for Br 4p. A shell may have gaps between its marks, so its centre is a mean and needn't be a level. Weight in a distant band can pull a mark far out, and the centre too.", "The U lowers the filled states of the shell that it acts on and raises the empty ones, so these figures depend on its size.", "Densities of states are of both spins, and are converged to about 5%, except beside narrow peaks and in dips. Those at the Fermi level are averaged over about 0.1 eV, so beside a steep edge they take in its tail.", "The rest of the states lies in shells that aren't named, such as most elements' outer s, or in no orbital, as between the atoms. Most metals' empty p shells aren't projected on, so their neighbours' counts and shares take in part of that weight.", "These states are calculated without spin–orbit coupling, which would split Au 5d and Br 4p.", "The remaining notes are on the crystal's structure and ground state.", "r²SCAN+U+rVV10 can choose the wrong magnetic order, or give one to a crystal that really has none."], "caution": "The crystal's structure or ground state is in some doubt; see the notes after the results.", "structure": {"cell": {"a": 10.894, "b": 13.291, "c": 7.111, "beta": 100.37}, "sites": [["Mn", "4e", 0, 0.0912, 0.25], ["Au", "8f", 0.1244, 0.4902, 0.2857], ["Br", "8f", 0.1367, 0.0589, 0.6645], ["Br", "8f", 0.133, 0.2146, 0.1259], ["Br", "8f", 0.1086, 0.373, 0.5488]], "relaxed_in": "r²SCAN+U+rVV10 (U = 1.7 eV on Mn)", "starting_structure": "a calculated one from the Alexandria database"}, "values": {"filled_shells": {"Mn 3d": {"electrons_per_atom": 5.2, "centre_eV": -4.0, "lower_mark_eV": -4.7, "upper_mark_eV": -1.9}, "Au 5d": {"electrons_per_atom": 9.5, "centre_eV": -4.02, "lower_mark_eV": -6.0, "upper_mark_eV": -2.3}, "Br 4p": {"electrons_per_atom": 5.4, "centre_eV": -2.67, "lower_mark_eV": -5.4, "upper_mark_eV": -0.8}}, "states_at_the_fermi_level_per_eV_per_atom": 0.5, "mean_states_per_eV_per_atom_in_ranges_from_the_fermi_level": {"−1.5 to 0 eV": 0.74, "−0.3 to 0 eV": 0.35, "0 to 0.3 eV": 0.55, "0 to 1.5 eV": 0.15}, "shares_at_the_fermi_level_percent": {"Br 4p": 63, "Au 5d": 28, "Mn 3d": 5, "the rest": 3}, "states_at_the_fermi_level_per_eV_per_atom_of_its_element": {"Mn 3d": 0.24, "Au 5d": 0.63, "Br 4p": 0.48}}, "ground_state": {"method": "r²SCAN+U+rVV10", "program": "our DFT code", "energy_above_hull_meV_per_atom": 132, "magnetic_order": "ferromagnetic", "kind_of_order_is_decided_in_this_method": false}, "notes_on_the_results": {"notes": ["Within 1.5 eV of the Fermi level the density of states, per eV and atom and averaged over about 0.1 eV, is highest (1.31) at −1.05 eV. Within 1.5 eV of the Fermi level it is lowest (0.000) at +1.40 eV.", "The remaining notes are on the crystal's structure and ground state.", "The crystal's relaxation moved far from the starting structure.", "The magnetic order is undecided, since the lowest states are too close to rank with confidence.", "The electrons with a U may settle in several states, and this is the lowest that a search found in this cell.", "The crystal comes out as a metal with its U, which suits insulators: a U favours moments, and an order of charges or orbitals that would open a gap can be missed."]}, "run_times": {"this_property": ["Our DFT code, r²SCAN+U+rVV10 single point with density of states (18 atoms, 5×5×5 k-mesh, 640-point k-mesh for the density of states, spin-polarised): 5.3 min on 16 vCPUs (Intel Xeon)."]}}